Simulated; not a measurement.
{"formula": "ZrFeCo", "space_group": "Imma", "property": "magnetocrystalline anisotropy and orbital moments", "method": {"name": "r²SCAN with spin–orbit coupling, in the projected form, by second variation, summed by tetrahedra, without the spins' canting", "program": "dft", "known_error": "On 20 ferromagnetic metals in our tests, given their measured structures and orders, it had the measured easy direction for 16 and the anisotropy constant within a factor of two for 10, but another order can reverse its sign. r²SCAN has no unique form for spins that can tilt. On 60 random magnets with small cells, in the DFT code but with smearing, older PAW data and coarser k-meshes, the spin–orbit part in its multicollinear form, which we trust less, differed from the projected form's by a median of 21%, and had the other sign for 6."}, "notes": ["The anisotropy field is 2K/M, the magnetic hardness is √(K/μ₀M²), and the bound on the energy product is for a coercivity as large as that field.", "The anisotropy is for 0 K, and includes the dipolar energy. We haven't tested the orbital moments against measurements.", "The remaining notes are on the crystal's structure and ground state.", "r²SCAN puts the magnetic metals Cr, Fe and Co too low in energy beside many of their compounds, so one that has been made can seem unstable, most of all where that element is among its competing phases.", "r²SCAN can give a metal moments that are too large, or that the real one lacks, and can choose the wrong order."], "values": {"anisotropy_constant_MJ_per_m3": 0.57, "anisotropy_energy_meV_per_magnetic_atom": 0.077, "easy_axis": "c", "hard_axis": "a", "direction_is_clear_of_the_k_point_error": true, "anisotropy_field_T": 1.9, "magnetic_hardness_parameter": 1.13, "bound_on_the_energy_product_kJ_per_m3": 112, "spin_magnetisation_T": 0.75, "orbital_moments_μB": {"spins along c": {"Zr": -0.027, "Fe": 0.056, "Co": 0.087}, "spins along b": {"Zr": -0.02, "Fe": 0.054, "Co": 0.077}}}, "structure": {"cell": {"a": 4.907, "b": 5.125, "c": 6.894}, "sites": [["Zr", "4e", 0, 0.25, 0.6227], ["Fe", "4c", 0.25, 0.25, 0.25], ["Co", "4a", 0, 0, 0]], "relaxed_in": "r²SCAN", "starting_structure": "a calculated one from the Materials Project"}, "ground_state": {"method": "r²SCAN", "program": "dft", "energy_above_hull_meV_per_atom": 47, "magnetic_order": "ferrimagnetic"}, "notes_on_the_results": {"notes": ["Spin–orbit coupling is added to the collinear state by second variation. In r²SCAN the spin moments within atomic spheres are Zr −0.53, Fe 2.57, Co 1.37 μB. The magnetic atoms are taken to be those of Fe and Co.", "The easiest direction is c. Spins along b cost 0.077 meV per magnetic atom more, and along a, the hardest, 0.130. The barrier between the first two is K = 0.57 MJ/m³, to within about 0.06 from the k-points and how they are summed.", "In meV per magnetic atom, the energy along b less that along c is made of +0.085 from spin–orbit coupling in second variation with smearing, −0.015 from removing the smearing and +0.007 from the dipolar fields between the atoms (without a sample's shape). Half the change in each element's spin–orbit energy is Zr +0.003, Fe −0.019, Co +0.097. That splits what two elements cause together equally between them, and would add up to the first part if second order were exact.", "Orbital moments are means over a site's atoms, projected on orthogonalised (Löwdin) atomic orbitals, in second variation, and positive where parallel to the atom's spin.", "The dipolar part is summed over the spin density of the run without spin–orbit coupling. It leaves out each atom's field on itself, taking an atom to be all the points that lie nearest to it.", "In its projected form, r²SCAN sees the spin density only along the direction that is being tested, so a tilt of the spins away from that direction has no exchange field. Symmetry lets the spins cant when they lie along some of these directions. The projected form leaves out the energy of that canting, which can exceed the whole anisotropy, and reverse its sign.", "The finest k-mesh has 4,096 points. The directions' energies are summed on it by tetrahedra, which have no smearing but converge more slowly with the k-mesh. The density, the spin and orbital moments and the elements' shares have a Gaussian smearing of 0.1 eV. The PAW data and the cutoff, of 561 eV, are the defaults of the DFT code."]}, "run_times": {"this_property": ["r²SCAN single point (6 atoms, 8×8×8 k-mesh, spin-polarised): 52 s on 4 vCPUs (Intel Xeon).", "NumPy and SciPy, dipolar sum over the spin density: 6 s on 4 vCPUs (Intel Xeon).", "r²SCAN single point with force-theorem magnetic anisotropy, continued from the converged state (6 atoms, 8×8×8 k-mesh, 16×16×16 k-mesh for the non-self-consistent bands, spin-polarised): 8.0 min on 4 vCPUs (Intel Xeon).", "Together these used 36 vCPU-minutes."]}}